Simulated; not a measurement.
{"formula": "TlYbSe2", "space_group": "R-3m", "property": "Bader charges", "method": {"name": "r²SCAN+rVV10, with Bader's analysis of the density", "program": "our DFT code", "known_error": "In our tests on over 100 crystals, our DFT code's and VASP's mean charges of an element differed by 0.01 e in the median, and by about 0.3 e at most, in perchlorates, where our DFT code's match a calculation with all the electrons."}, "notes": ["A Bader charge is not an oxidation state: in a salt it's usually smaller, and in an alloy it also counts how the atoms share the space.", "Our own script averages the atoms' charges, and gives any maximum of the density on a bond between two like atoms of a non-metal or metalloid to those atoms.", "Electrons between the atoms, as in an electride, count as an atom's unless the density has a maximum there.", "The values leave out spin–orbit coupling.", "The remaining notes are on the crystal's structure and ground state.", "r²SCAN binds trivalent Yb too weakly, by about 0.6 eV for each Yb atom beyond its usual error, and divalent YbCl₂ by 0.4, in our tests against measurement. It also puts Yb's filled 4f levels too high, which narrows the gap of a compound of divalent Yb or closes it.", "r²SCAN+rVV10 can give a metal moments that are too large, or that the real one lacks, and can choose the wrong order."], "caution": "The crystal's structure or ground state is in some doubt; see the notes after the results.", "structure": {"cell": {"a": 4.147, "c": 22.252}, "sites": [["Tl", "3a", 0, 0, 0], ["Yb", "3b", 0, 0, 0.5], ["Se", "6c", 0, 0, 0.2355]], "relaxed_in": "r²SCAN+rVV10", "starting_structure": "a calculated one from the Materials Project"}, "values": {"mean_charges_e": {"Tl": 0.58, "Yb": 1.74, "Se": -1.16}, "mean_basin_volumes_Å3": {"Tl": 29.3, "Yb": 15.5, "Se": 32.8}}, "ground_state": {"method": "r²SCAN+rVV10", "program": "our DFT code", "energy_above_hull_meV_per_atom": 0, "magnetic_order": "antiferromagnetic"}, "notes_on_the_results": {"notes": ["The remaining notes are on the crystal's structure and ground state.", "With an open 4f shell on Yb, the crystal may really have a gap: in our tests r²SCAN left none in NaYbS₂, to which HSE06 gave 2.2 eV.", "Spin–orbit coupling takes the ground state's density of states at the Fermi level from 0.66 to 0.83 per eV per atom. So large a change may come from a sharp peak, and is then unreliable."]}, "run_times": {"this_property": ["Our DFT code, r²SCAN+rVV10 single point with Bader charges (8 atoms, 1,024 k-points, spin-polarised): 2.5 min on 16 vCPUs (AMD EPYC)."]}}